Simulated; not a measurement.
{"formula": "Cu3Ga3Te4Se2", "space_group": "C2", "property": "point defect", "of": {"defect": "Mg on Ga's site", "site": ["Ga", "4c", 0.0385, 0.498, 0.7887]}, "method": {"name": "r²SCAN+rVV10 supercell at one k-point, searched from several starting structures in PBEsol, corrected for its size, and set against HSE06's band edges", "program": "VASP 6.6.1, with our DFT code for the band edges and the permittivity, and pydefect 0.10.1 for the correction", "known_error": "Twenty-four acceptors' levels were 0.26 eV from measured ones on average, and mostly too deep; formation energies were 0.5 eV off for Schottky and Frenkel pairs, nearly all in halides, and a like calculation of neutral oxygen vacancies was 0.8 eV off."}, "notes": ["Only the nearest neighbours are listed, so longer bonds may be left out.", "The remaining notes are on the crystal's structure and ground state.", "r²SCAN+rVV10 puts Cu's and Ag's filled d levels too high, so such a compound's gap is typically 0.6 to 1.1 eV too narrow, and can close.", "With spin–orbit coupling a gap in r²SCAN+rVV10 is usually too narrow, so it needn't be nearer the real one than the gap without."], "caution": "The crystal's structure or ground state is in some doubt; see the notes after the results.", "values": {"host_band_gap_eV": 1.31, "stable_charges": [0, -1], "transition_levels": [{"charges": "0/-1", "above_valence_band_eV": 0.03, "below_conduction_band_eV": 1.28, "kind": "shallow acceptor"}], "formation_energy_with_fermi_level_at_valence_band_top_eV": {"0": 0.89, "-1": 0.92}, "formation_energy_with_fermi_level_in_mid_gap_eV": 0.27, "growth_for_these_energies": {"favours_the_defect": "most", "chemical_potentials_from_elements_at_0_K_eV": {"Mg": -2.37, "Ga": -1.02}, "in_equilibrium_with": ["the phases into which the crystal would decompose, in its place", "solid CuGaSe₂ from the Materials Project", "solid CuGaTe₂ from the Materials Project", "solid MgSe from the Materials Project", "solid Cu₂GaTe₃ from Alexandria"]}}, "structure": {"cell": {"a": 35.382, "b": 5.875, "c": 5.86, "beta": 99.27}, "sites": [["Cu", "4c", 0.0363, 0, 0.2854], ["Cu", "4c", 0.1253, 0.5145, 0.3844], ["Cu", "4c", 0.2057, 0.5201, 0.9399], ["Ga", "4c", 0.0385, 0.498, 0.7887], ["Ga", "4c", 0.1246, 0.9961, 0.865], ["Ga", "4c", 0.2066, 0.9907, 0.4686], ["Te", "4c", 0.0812, 0.2501, 0.5629], ["Te", "4c", 0.0811, 0.7529, 0.0913], ["Te", "4c", 0.1663, 0.2633, 0.1652], ["Te", "4c", 0.2499, 0.2538, 0.7637], ["Se", "2a", 0, 0.2501, 0], ["Se", "2b", 0, 0.7478, 0.5], ["Se", "4c", 0.1649, 0.7494, 0.6637]], "relaxed_in": "r²SCAN+rVV10", "starting_structure": "a calculated one from the Materials Project"}, "ground_state": {"method": "r²SCAN+rVV10", "program": "our DFT code", "energy_above_hull_meV_per_atom": 17, "magnetic_order": "none"}, "notes_on_the_results": {"notes": ["Charges from +1 to −1 were calculated, in a supercell of 96 atoms whose images lie 11.7 Å apart. There, at one mean-value k-point, away from Γ, VASP relaxed ten defect structures with PBEsol, and then, with r²SCAN+rVV10, the best at each charge that the defect held. A relaxation stops, often at its first step in the second functional, once it is predicted to gain under 4 meV more in the first or 8 meV in the second, and that gain is counted. One that runs out of steps may have up to 50 meV left. The size correction (after Kumagai and Oba) uses a static permittivity of 12.6 to 13.5 by axis. Of three sites it is on the one that is lowest at a charge of −1, by 0.12 and 0.13 eV in PBEsol. Its other charges were started only there, and on another site its levels may differ.", "Aligned by the mean electrostatic potential, HSE06's valence-band top lies 0.45 eV below r²SCAN+rVV10's, and its conduction-band bottom 0.22 eV above r²SCAN+rVV10's, whose gap is 0.64 eV with the supercell's settings. These values leave out spin–orbit coupling, which narrows the ground state's gap by 0.13 eV. Unless it is said below, a deep level stays put while those edges move, so its depth changes by that edge's shift.", "The level (0/−1) is shallow: no deeper state of its hole was found by a search that began in PBEsol, and a hydrogen-like model with a calculated band mass of 0.36 free-electron masses binds it by roughly 0.029 eV.", "At a charge of −1, it has 2 Se at 2.54 Å and 2 Te at 2.72 Å, where Ga had 2 Se at 2.47 Å and 2 Te at 2.61 Å.", "These energies put the crystal 17 meV per atom above its competing phases of other formulas, which is within the functional's error, so it is taken as level with them, which narrows the chemical potentials' range or fixes them.", "With the Fermi level less than 0.39 eV below the conduction-band bottom its energy is below zero, so it would form until it had pushed the Fermi level back.", "The remaining notes are on the crystal's structure and ground state.", "The ground state's band edges weren't searched for again with spin–orbit coupling, so its gap with that may be too wide."]}, "run_times": {"this_property": ["Our DFT code, r²SCAN single point (24 atoms, 20 k-points): 29 s on 4 vCPUs (AMD EPYC 9R45).", "Our DFT code, r²SCAN single point (24 atoms, 80 k-points): 26 s on 16 vCPUs (AMD EPYC).", "Our DFT code, r²SCAN single point with band energies, 3 runs (24 atoms): from 54 s (35 k-points, bands at 4 k-points) to 5.1 min (42 k-points, bands at 62 k-points) on 4 vCPUs (Intel Xeon), summing to 7.1 min.", "Our DFT code, HSE06 single point with band energies (24 atoms, 25 k-points, bands at 1 k-point): 7.7 min on 32 vCPUs (Intel Xeon).", "Our DFT code, r²SCAN DFPT Γ-point phonons, permittivity and Born charges with their ground state (24 atoms, 80 k-points, further k-points of its own for the field's response): 12 min on 16 vCPUs (AMD EPYC).", "pydefect, finite-size charge corrections, 9 runs: 2 to 4 s each on 4 vCPUs (Intel Xeon), summing to 26 s.", "Its runs, timed or not, include those on the perfect crystal, and any on an element, but not those behind its hull of competing phases."]}}